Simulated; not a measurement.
{"film": "amorphous Sn–Zn oxide (Sn:Zn = 1:1)", "atoms_in_a_cell": {"Sn": 31, "Zn": 31, "O": 93}, "method": "Plane-wave PAW calculations in our DFT code, on periodic amorphous cells of 52 to 72 metal atoms, which a learned potential quenched and r²SCAN relaxed. The other methods are single points there, and the nuclei are at rest. DD-PBE0 has 1/ε∞ of exact exchange, and HISS is a double range-separated hybrid. DD-RSH-CAM has Thomas and Fermi's range here, counting any filled outer d shells, which isn't fitted to ε(q) as the published method's is. In the gaps that share is 0.263 and that range 1.29 Å⁻¹, while for ε∞ DD-PBE0's share is 1.11 over r²SCAN's ε∞ of the cell. The structures are from the one k-point (¼, ¼, ¼), and the levels and masses from a 2×2×2 mesh that includes Γ. Permittivities are by perturbation theory, with the field on a shifted 2×2×2 mesh in r²SCAN, and at that one k-point in DD-PBE0, which lowered a hybrid's ε∞ by 1% in a cell of InGaZnO₄. The middle of the smooth cutoff is at 540 eV, or 510 in the hybrids and 570 in TASK, and the ageing's trials were at 330.", "film's_making": "The film is modelled by 6 cubic and periodic cells of 155 atoms, with no surface and no hydrogen of their own. They're fully oxidised (Sn at +4, Zn at +2), so no cation dopes them, and they have no carriers. A learned potential cooled each from a melt, at 30 K/ps from 1,900 to 700 K, at no pressure. Its cations began mixed at random, and cells so small can't show whether they would separate. r²SCAN relaxed the cells to zero pressure, though a cube keeps a shear stress, mostly of 1 to 2 GPa, and aged them: it put a vacancy (neutral, and +2) or a proton at each O, or a hydride beside each metal atom, relaxed, undid that and relaxed again, and kept forms that were over 0.04 eV lower with no O–O or metal–metal bond. A wider search can still find lower ones. A sputtered or ALD film isn't made so, and its structure may differ.", "definitions": "The gap is from the highest filled level to the lowest empty one. The former is a localised tail state, so it isn't a Tauc gap. An edge's zero is the electrostatic potential within 0.5 Å of the O nuclei, less the free atom's, as a mean. It depends on the PAW datasets, so only changes between films in one method mean anything. Those aren't band offsets, since the zero moves with O's neighbours, as a core level does. The mass is the mean of three at the conduction band's minimum, with no carriers. The ions' part is harmonic and at fixed strain, and one soft mode can raise it greatly, so a film's is its cells' median. A metal atom is bonded to each O within 2.6 Å for Sn and 2.5 Å for Zn. The number of atoms that a state is spread over is the inverse of the sum of their shares' squares. Bragg strength is the mean of the three largest |⟨exp(ik·r)⟩|², and crystal-like atoms are counted by Steinhardt's q₆, each for the more ordered of the cations and the anions. A cell that passed 0.35 or 25% was dropped.", "known_errors": "The following tests are of the same methods in amorphous In–Ga–Zn oxides, and not in this film. In one cell of InGaZnO₄, Γ alone gave gaps within 0.05 eV (1.1%) of this mesh's in r²SCAN, TASK, HSE06, PBE0, DD-RSH-CAM and G₀W₀, and finer meshes raised r²SCAN's ε∞ by 0.4%. G₀W₀'s gap there, at Γ, was 21% wider from HSE06 than from r²SCAN. Before any ageing, eight cells of InGaZnO₄ that were three times as large had mean gaps at Γ 11 ± 4% narrower in r²SCAN and 7 ± 2% in HSE06 than eight of 168 atoms (with standard errors). So the gap isn't converged in size, probably since a larger cell holds a deeper tail state. In r²SCAN those cells were 1.3 ± 0.8% denser, and their mean bonds 0.1 to 0.2% longer. For ten cells drawn at random across the films, r²SCAN in VASP (at 600 eV, with its own PAW datasets) gave gaps at Γ 1.2 to 2.7% narrower than our DFT code's, and pressures of 0.8 to 1.1 GPa, which our DFT code's stiffnesses turn into 0.8 to 1.2% more volume. With harder datasets, at 750 eV and Γ alone, one of them had −0.6 GPa.", "lab_check": "Measured amorphous oxides with Sn, Si or Mg were compared with the nearest of our films, or with a mean of two. Films with W, Al, Hf or any other added cation weren't checked, nor were any masses, edges or permittivities. Four densities, of In–Si and In–Sn oxides, were 7.2% off in r²SCAN (root mean square), and their changes by 60% of the measured ones, which misses our bars of 5 and 50%. In–Si's three were 5 to 9% too high and In–Sn's 4% too low, but they were measured in different ways. With no bar set, ours were 16 and 21% denser than an ALD Sn–Zn oxide and SnO₂ from solution. The peaks of nine In–O, Sn–O and Zn–O bond lengths were 0.8% off (root mean square), within our bar of 2%. Against six measured gaps of oxides with Sn or Mg, HSE06's were 17 to 45% too narrow (31% on average), which misses our bar of 15%, r²SCAN's 63% and TASK's 36%, while DD-RSH-CAM's were on average 18% too wide. HISS's and DD-PBE0's were 12 and 15% off, either way (root mean squares). No method gave the changes from film to film better than guessing none, though the papers' ways of reading a gap differ by about as much as their films do. A measured gap is an extrapolated onset, which leaves out the tail states that set these.", "cell": 5, "structure_in_r²SCAN": {"cube's_side_Å": 12.5243, "positions_Å": ["Sn 3.256 3.188 1.184", "Sn 10.248 8.770 11.562", "Sn 11.278 3.541 10.412", "Sn 0.371 11.533 3.201", "Sn 6.867 7.684 11.442", "Sn 7.181 12.340 8.183", "Sn 6.169 9.370 8.554", "Sn 2.211 4.505 10.386", "Sn 3.751 10.881 3.780", "Sn 11.824 5.890 0.037", "Sn 1.802 2.583 7.641", "Sn 10.622 7.137 6.041", "Sn 10.214 0.653 2.351", "Sn 10.695 3.495 7.139", "Sn 3.075 10.145 10.248", "Sn 8.240 4.625 11.273", "Sn 5.291 3.216 9.037", "Sn 5.719 3.204 3.326", "Sn 7.190 7.668 4.792", "Sn 11.683 10.799 6.106", "Sn 10.496 6.749 9.147", "Sn 4.181 8.741 0.302", "Sn 2.653 3.820 4.267", "Sn 1.239 8.216 4.674", "Sn 12.358 2.911 1.858", "Sn 7.549 5.613 8.052", "Sn 9.054 7.326 1.927", "Sn 4.246 6.804 9.301", "Sn 0.650 11.611 8.913", "Sn 9.195 10.497 3.680", "Sn 5.991 1.850 0.144", "Zn 5.100 5.595 5.970", "Zn 6.112 11.161 11.090", "Zn 4.864 5.542 0.117", "Zn 11.657 9.056 1.793", "Zn 3.965 8.358 6.232", "Zn 10.944 11.635 11.730", "Zn 9.591 2.043 12.277", "Zn 1.933 12.132 6.216", "Zn 1.089 10.348 0.161", "Zn 0.736 8.583 7.945", "Zn 9.665 9.853 8.104", "Zn 8.255 11.430 0.322", "Zn 6.837 12.523 2.960", "Zn 10.615 0.498 8.963", "Zn 4.239 1.346 5.331", "Zn 6.481 10.811 5.634", "Zn 12.457 4.974 4.754", "Zn 8.286 2.493 8.966", "Zn 2.055 5.912 7.109", "Zn 1.137 7.688 10.998", "Zn 3.411 1.199 10.129", "Zn 2.029 6.257 1.622", "Zn 6.389 9.501 2.259", "Zn 0.729 1.289 11.586", "Zn 9.028 0.625 5.559", "Zn 8.510 3.733 1.911", "Zn 6.897 2.857 6.430", "Zn 9.053 5.053 4.281", "Zn 4.078 7.563 3.149", "Zn 2.570 0.324 1.136", "Zn 12.260 1.841 5.141", "O 9.781 0.260 0.443", "O 9.122 7.000 4.645", "O 6.899 9.373 10.412", "O 11.611 2.328 12.046", "O 1.460 12.154 12.312", "O 9.292 2.951 10.547", "O 11.164 11.384 8.026", "O 3.974 6.575 7.296", "O 6.548 1.788 8.152", "O 6.828 5.782 12.146", "O 10.355 1.934 5.840", "O 3.704 2.140 8.359", "O 5.166 7.543 4.685", "O 6.292 7.168 8.886", "O 0.421 3.211 3.825", "O 7.587 3.916 3.623", "O 1.135 9.630 9.587", "O 9.238 6.740 7.520", "O 10.875 7.491 0.907", "O 0.114 3.164 6.580", "O 10.221 4.865 11.850", "O 2.464 4.564 2.400", "O 1.782 5.244 5.315", "O 8.645 7.833 12.431", "O 5.949 2.066 4.995", "O 12.212 0.895 2.497", "O 7.855 10.376 7.939", "O 0.953 10.574 7.124", "O 1.768 4.435 8.372", "O 3.622 12.091 5.437", "O 6.457 1.635 2.128", "O 11.933 7.142 7.755", "O 4.228 4.795 9.750", "O 2.287 6.599 9.880", "O 2.587 11.953 9.630", "O 4.799 7.321 11.243", "O 9.332 5.442 2.289", "O 4.116 8.925 9.038", "O 10.859 11.287 2.691", "O 9.972 8.675 9.570", "O 0.978 6.915 0.228", "O 8.593 3.731 7.369", "O 6.791 0.034 12.213", "O 6.171 8.843 0.431", "O 1.837 7.836 6.559", "O 5.558 9.437 6.673", "O 11.749 9.895 12.287", "O 4.008 6.957 1.266", "O 9.967 8.885 2.799", "O 7.053 4.142 9.666", "O 1.151 0.674 7.686", "O 1.829 2.424 10.326", "O 0.283 4.710 11.044", "O 3.139 4.544 12.196", "O 11.578 7.211 10.868", "O 10.885 4.785 8.827", "O 5.253 3.796 1.254", "O 12.119 7.013 4.694", "O 5.190 2.087 10.755", "O 11.251 2.293 8.780", "O 10.628 4.949 5.620", "O 4.295 9.568 2.233", "O 2.353 12.016 2.880", "O 10.232 2.626 1.998", "O 5.707 11.225 3.825", "O 4.392 10.523 11.697", "O 10.618 9.114 6.514", "O 6.965 6.247 6.172", "O 8.704 0.309 3.590", "O 9.308 10.554 11.539", "O 7.332 12.472 6.210", "O 12.238 4.834 1.642", "O 5.893 4.318 7.391", "O 0.770 9.965 2.027", "O 2.151 7.368 3.206", "O 7.840 10.833 2.141", "O 2.367 9.052 11.870", "O 2.944 9.441 4.847", "O 0.219 12.427 5.074", "O 9.982 11.411 5.305", "O 5.690 11.406 9.131", "O 4.593 4.576 4.420", "O 8.742 0.563 9.103", "O 3.742 2.384 3.180", "O 8.612 6.165 9.946", "O 7.811 3.075 0.155", "O 12.023 12.472 10.338", "O 7.795 9.586 4.831", "O 0.072 9.882 4.524", "O 2.669 2.433 5.786", "O 1.497 2.212 0.961", "O 4.017 1.410 0.487", "O 7.238 7.724 2.747"], "greatest_shear_stress_from_being_held_cubic_GPa": 0.8}, "network_in_r²SCAN": {"percent_of_atoms_by_their_number_of_bonds": {"Sn": {"5": 29, "6": 68, "7": 3}, "Zn": {"4": 74, "5": 26}, "O": {"2": 1, "3": 65, "4": 34}}, "bonds'_quartiles_Å": {"Sn–O": [2.026, 2.059, 2.11], "Zn–O": [1.943, 1.996, 2.052]}, "percent_of_linked_polyhedra_that_share": {"a corner": 74, "an edge": 26, "a face": 0}, "radius_of_a_cell's_widest_void_to_the_nuclei_Å": 2.4, "Bragg_strength": 0.24, "percent_of_crystal-like_atoms": 16, "mean_Bader_charges_e": {"Sn": 2.54, "Zn": 1.33, "O": -1.29}}, "edge_states_in_HSE06": {"highest_filled": {"atoms_that_it_is_spread_over": 11, "percent_on": {"Sn": 1, "Zn": 12, "O": 87}}, "lowest_empty": {"atoms_that_it_is_spread_over": 140, "percent_on": {"Sn": 28, "Zn": 19, "O": 53}}}, "warnings_on_these_values": ["permittivities: soft_polar_mode", "DD-PBE0's ε∞: coarse_field_mesh"], "values": {"gap, in eV": {"r²SCAN": 1.27, "TASK": 2.15, "HSE06": 2.38, "HISS": 3.33, "DD-PBE0": 3.2, "DD-RSH-CAM": 4.03}, "valence edge against a reference at the O atoms, in eV": {"r²SCAN": -10.1, "TASK": -10.6, "HSE06": -10.93, "HISS": -11.97, "DD-PBE0": -11.44, "DD-RSH-CAM": -12.27}, "conduction edge against a reference at the O atoms, in eV": {"r²SCAN": -8.83, "TASK": -8.45, "HSE06": -8.56, "HISS": -8.64, "DD-PBE0": -8.24, "DD-RSH-CAM": -8.23}, "electron's effective mass, in m₀": {"r²SCAN": 0.228, "TASK": 0.282, "HSE06": 0.252}, "optical permittivity ε∞": {"r²SCAN": 4.18, "DD-PBE0": 3.72}, "ions' part of the static permittivity": {"r²SCAN": 9.6}, "density, in g/cm³": {"r²SCAN": 6.08}, "mean Sn–O bond, in Å": {"r²SCAN": 2.078}, "mean Zn–O bond, in Å": {"r²SCAN": 2.018}, "mean number of bonds of Sn": {"r²SCAN": 5.74}, "mean number of bonds of Zn": {"r²SCAN": 4.26}, "mean number of bonds of O": {"r²SCAN": 3.33}}, "ageing_in_r²SCAN": {"trials": 977, "distinct_lower_forms_found,_summed_over_their_rounds": 11, "lower_forms_taken": 4, "each_cell's_fall_in_energy_eV": [0.85], "like_trials_afterwards_at_random_sites": 24, "falls_of_over_0.04_eV_in_those": []}, "note_on_the_runs": "A run of the ageing, or of its test, holds up to about 50 relaxations, of which only the longest gives the steps and atoms below. A figure in a warning there is one run's.", "run_times": ["anneals by molecular dynamics, and relaxations with a learned potential, and not DFT, 3 runs (155 atoms): 110 to 900 s each on one shared H100.", "r²SCAN relaxation of the atoms and the volume, in our DFT code, 4 runs (155 atoms): 49 to 166 s each on 16 vCPUs (Intel Xeon).", "rough r²SCAN relaxations that age the cell, in our DFT code, 327 runs (154 to 156 atoms): 185 to 1,568 s each on 8 vCPUs (AMD EPYC, Intel Xeon).", "r²SCAN relaxations of the ageing's lower forms, in our DFT code, 3 runs (155 atoms): 114 to 174 s each on 16 vCPUs (AMD EPYC, Intel Xeon).", "permittivities by perturbation theory, in r²SCAN and then DD-PBE0, in our DFT code (155 atoms): 69 s on one H100.", "single points in r²SCAN, TASK, HSE06, HISS, DD-PBE0, DD-RSH-CAM, with the search for lower states, in our DFT code (155 atoms): 163 s on one H100.", "effective masses by perturbation theory, in r²SCAN, TASK and HSE06, in our DFT code (155 atoms): 23 s on one H100.", "r²SCAN relaxations that test the cell's ageing, in our DFT code (156 atoms): 1,553 s on 16 vCPUs (AMD EPYC)."]}